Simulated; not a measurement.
{"formula": "SrCaAuBi", "space_group": "F-43m", "property": "Bader charges", "method": {"name": "r²SCAN+rVV10, with Bader's analysis of the density", "program": "our DFT code", "known_error": "In our tests on over 100 crystals, our DFT code's and VASP's mean charges of an element differed by 0.01 e in the median, and by about 0.3 e at most, in perchlorates, where our DFT code's match a calculation with all the electrons."}, "notes": ["A Bader charge is not an oxidation state: in a salt it's usually smaller, and in an alloy it also counts how the atoms share the space.", "Our own script averages the atoms' charges, and gives any maximum of the density on a bond between two like atoms of a non-metal or metalloid to those atoms.", "The values leave out spin–orbit coupling.", "The remaining notes are on the crystal's structure and ground state.", "The ground state's two gaps alone don't show whether spin–orbit coupling has inverted the bands.", "Without spin–orbit coupling, the gap in r²SCAN+rVV10 of a compound of Pb, Bi or Po can be far wider than the real one, as it is in PbTe and Bi₂Te₃.", "With spin–orbit coupling a gap in r²SCAN+rVV10 is usually too narrow, unless the bands are inverted, so it needn't be nearer the real one than the gap without."], "structure": {"cell": {"a": 7.726}, "sites": [["Sr", "4a", 0, 0, 0], ["Ca", "4b", 0.5, 0.5, 0.5], ["Au", "4c", 0.25, 0.25, 0.25], ["Bi", "4d", 0.75, 0.75, 0.75]], "relaxed_in": "r²SCAN+rVV10", "starting_structure": "a calculated one from the Alexandria database"}, "values": {"mean_charges_e": {"Sr": 1.37, "Ca": 1.41, "Au": -1.22, "Bi": -1.55}, "mean_basin_volumes_Å3": {"Sr": 19.4, "Ca": 15.4, "Au": 36.1, "Bi": 44.4}}, "ground_state": {"method": "r²SCAN+rVV10", "program": "our DFT code", "energy_above_hull_meV_per_atom": 54, "magnetic_order": "none"}, "run_times": {"this_property": ["Our DFT code, r²SCAN+rVV10 single point with Bader charges (4 atoms, 7×7×7 k-mesh): 10 s on 4 vCPUs (AMD EPYC)."]}}